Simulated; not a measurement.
{"material": "amorphous Zr₀.₈Ga₀.₂O₁.₉ on 4H-SiC", "family": "amorphous insulators on GaN and silicon carbide", "design": {"channel": "4H-SiC", "host": "Zr", "guest": "Ga", "share": 0.2, "nitrogen": 0}, "what": "one periodic stack of amorphous Zr₀.₈Ga₀.₂O₁.₉ and 4H-SiC(0001), with two interfaces", "formula": "Ga6Zr24C120H24O69Si120", "method": "Quenched from the melt with the learned potential PET-MAD, and partly relaxed in r²SCAN with the channel's inner planes held. The barriers use this stack's line-up, HSE06 edges for the channel, and dielectric-dependent PBE0 edges for the vibrating glass. The channel is two mirrored halves, whose backs are capped with hydrogen and face each other across a gap.", "check_against_measurements": {"summary": "Barriers for holes were compared with 18 photoemission values from three groups, mostly of simple oxides on GaN. A change of insulator within one group's values was 0.63 eV off, against 1.03 eV for predicting no change, but among the metal oxides alone it was hardly better than predicting no change. Barriers for electrons failed the same check (1.6 eV off, no better than no change), and oxynitrides, the interface's own dipole and the other properties are unchecked.", "properties": {"barrier for holes": {"bar": "missed, with an error in a change of 0.63 eV, where 0.5 was allowed and predicting no change gives 1.03", "least_change_taken_as_resolved": "0.65 eV"}}, "failed": {"barrier for electrons": "an error in a change of 1.63 eV, against a bar of 0.50 and 1.60 for predicting no change"}}, "known_limit": "Against 12 measured cases on GaN and SiC, ten of this method's conduction edges were within about 0.8 eV, as often high as low. MgO's was about 3 eV too low, and that of an oxide of Al and Ti 1.5 eV too high. So a change in the barrier for electrons between insulators was no better than predicting none.", "caveats": ["By our own rule, a cell is partly crystallised if its cations' strongest Bragg peak is over half a perfect crystal's. Glassy ones have 0.15 to 0.4 of it, and some lie between.", "The hybrid's gaps of these glasses can miss those of real films by about 2 eV either way. Silica's is 9.9 eV against a measured 8.9 (Afanas'ev and Stesmans, 2000), and MgO's barriers on GaN are 2.3 eV for holes and 0.1 for electrons, against a measured 1.2 and 2.8 (Supardan and colleagues, 2019)."], "quench_ps": 14.1, "partly_crystallised": false, "strongest_bragg_peak_of_the_cations": 0.343, "barriers_ev": {"electrons": 0.001, "holes": 2.395}, "r2scan_gap_at_one_k_point_ev": 2.552, "largest_force_left_ev_angstrom": 0.033, "structure_from_learned_potential": {"lattice_angstrom": [[9.228, 5.328, 0.0], [-9.228, 5.328, 0.0], [0.0, 0.0, 43.086]], "sites_fractional": [["Si", 0.9966, 0.5039, 0.6362], ["Si", 0.1584, 0.836, 0.6348], ["Si", 0.9943, 0.0038, 0.6378], ["Si", 0.1617, 0.3348, 0.6361], ["Si", 0.3289, 0.6672, 0.6341], ["Si", 0.3306, 0.1688, 0.6363], ["Si", 0.4953, 0.5038, 0.6364], ["Si", 0.665, 0.836, 0.6352], ["Si", 0.4853, 0.9924, 0.6394], ["Si", 0.6651, 0.3366, 0.6378], ["Si", 0.8284, 0.6682, 0.635], ["Si", 0.8245, 0.1654, 0.6382], ["C", 0.1633, 0.6695, 0.621], ["C", 0.328, 0.0012, 0.6217], ["C", 0.1636, 0.1683, 0.6223], ["C", 0.3292, 0.5007, 0.6209], ["C", 0.4965, 0.8345, 0.622], ["C", 0.4981, 0.3371, 0.6228], ["C", 0.6618, 0.6675, 0.6211], ["C", 0.8296, 0.003, 0.6214], ["C", 0.6564, 0.1641, 0.624], ["C", 0.8299, 0.5014, 0.6212], ["C", 0.9935, 0.8362, 0.6215], ["C", 0.9938, 0.3338, 0.6227], ["Si", 0.1659, 0.6669, 0.5774], ["Si", 0.333, 0.0005, 0.5779], ["Si", 0.1659, 0.1666, 0.5781], ["Si", 0.3328, 0.4999, 0.5774], ["Si", 0.4998, 0.8343, 0.5778], ["Si", 0.5, 0.3342, 0.5783], ["Si", 0.6658, 0.6666, 0.5774], ["Si", 0.833, 0.0009, 0.5779], ["Si", 0.6644, 0.1657, 0.579], ["Si", 0.8327, 0.4998, 0.5777], ["Si", 0.9988, 0.8341, 0.5777], ["Si", 0.9984, 0.333, 0.5783], ["C", 0.1667, 0.5, 0.5631], ["C", 0.3333, 0.8333, 0.5631], ["C", 0.1667, 1.0, 0.5631], ["C", 0.3333, 0.3333, 0.5631], ["C", 0.5, 0.6667, 0.5631], ["C", 0.5, 0.1667, 0.5631], ["C", 0.6667, 0.5, 0.5631], ["C", 0.8333, 0.8333, 0.5631], ["C", 0.6667, 1.0, 0.5631], ["C", 0.8333, 0.3333, 0.5631], ["C", 0.0, 0.6667, 0.5631], ["C", 0.0, 0.1667, 0.5631], ["Si", 0.1667, 0.5, 0.5192], ["Si", 0.3333, 0.8333, 0.5192], ["Si", 0.1667, 1.0, 0.5192], ["Si", 0.3333, 0.3333, 0.5192], ["Si", 0.5, 0.6667, 0.5192], ["Si", 0.5, 0.1667, 0.5192], ["Si", 0.6667, 0.5, 0.5192], ["Si", 0.8333, 0.8333, 0.5192], ["Si", 0.6667, 1.0, 0.5192], ["Si", 0.8333, 0.3333, 0.5192], ["Si", 0.0, 0.6667, 0.5192], ["Si", 0.0, 0.1667, 0.5192], ["C", 0.1667, 0.6667, 0.5045], ["C", 0.3333, 0.0, 0.5045], ["C", 0.1667, 0.1667, 0.5045], ["C", 0.3333, 0.5, 0.5045], ["C", 0.5, 0.8333, 0.5045], ["C", 0.5, 0.3333, 0.5045], ["C", 0.6667, 0.6667, 0.5045], ["C", 0.8333, 0.0, 0.5045], ["C", 0.6667, 0.1667, 0.5045], ["C", 0.8333, 0.5, 0.5045], ["C", 0.0, 0.8333, 0.5045], ["C", 0.0, 0.3333, 0.5045], ["Si", 0.1667, 0.6667, 0.4607], ["Si", 0.3333, 0.0, 0.4607], ["Si", 0.1667, 0.1667, 0.4607], ["Si", 0.3333, 0.5, 0.4607], ["Si", 0.5, 0.8333, 0.4607], ["Si", 0.5, 0.3333, 0.4607], ["Si", 0.6667, 0.6667, 0.4607], ["Si", 0.8333, 0.0, 0.4607], ["Si", 0.6667, 0.1667, 0.4607], ["Si", 0.8333, 0.5, 0.4607], ["Si", 0.0, 0.8333, 0.4607], ["Si", 0.0, 0.3333, 0.4607], ["C", 1.0, 0.5, 0.4462], ["C", 0.1667, 0.8333, 0.4462], ["C", 0.0, 0.0, 0.4462], ["C", 0.1667, 0.3333, 0.4462], ["C", 0.3333, 0.6667, 0.4462], ["C", 0.3333, 0.1667, 0.4462], ["C", 0.5, 0.5, 0.4462], ["C", 0.6667, 0.8333, 0.4462], ["C", 0.5, 1.0, 0.4462], ["C", 0.6667, 0.3333, 0.4462], ["C", 0.8333, 0.6667, 0.4462], ["C", 0.8333, 0.1667, 0.4462], ["Si", 1.0, 0.5, 0.4023], ["Si", 0.1667, 0.8333, 0.4023], ["Si", 0.0, 0.0, 0.4023], ["Si", 0.1667, 0.3333, 0.4023], ["Si", 0.3333, 0.6667, 0.4023], ["Si", 0.3333, 0.1667, 0.4023], ["Si", 0.5, 0.5, 0.4023], ["Si", 0.6667, 0.8333, 0.4023], ["Si", 0.5, 1.0, 0.4023], ["Si", 0.6667, 0.3333, 0.4023], ["Si", 0.8333, 0.6667, 0.4023], ["Si", 0.8333, 0.1667, 0.4023], ["C", 0.1667, 0.6667, 0.3876], ["C", 0.3333, 0.0, 0.3876], ["C", 0.1667, 0.1667, 0.3876], ["C", 0.3333, 0.5, 0.3876], ["C", 0.5, 0.8333, 0.3876], ["C", 0.5, 0.3333, 0.3876], ["C", 0.6667, 0.6667, 0.3876], ["C", 0.8333, 0.0, 0.3876], ["C", 0.6667, 0.1667, 0.3876], ["C", 0.8333, 0.5, 0.3876], ["C", 0.0, 0.8333, 0.3876], ["C", 0.0, 0.3333, 0.3876], ["H", 0.1667, 0.6667, 0.3628], ["H", 0.3333, 0.0, 0.3628], ["H", 0.1667, 0.1667, 0.3628], ["H", 0.3333, 0.5, 0.3628], ["H", 0.5, 0.8333, 0.3628], ["H", 0.5, 0.3333, 0.3628], ["H", 0.6667, 0.6667, 0.3628], ["H", 0.8333, 0.0, 0.3628], ["H", 0.6667, 0.1667, 0.3628], ["H", 0.8333, 0.5, 0.3628], ["H", 0.0, 0.8333, 0.3628], ["H", 0.0, 0.3333, 0.3628], ["Si", 0.0039, 0.504, 0.0018], ["Si", 0.1713, 0.8327, 0.9993], ["Si", 0.0088, 0.0087, 0.9982], ["Si", 0.17, 0.3388, 0.0018], ["Si", 0.3402, 0.6716, 0.0008], ["Si", 0.3381, 0.1727, 0.9988], ["Si", 0.5093, 0.5077, 0.9996], ["Si", 0.6733, 0.8413, 0.001], ["Si", 0.5058, 0.0006, 0.9972], ["Si", 0.6703, 0.3378, 0.9997], ["Si", 0.8422, 0.6746, 0.001], ["Si", 0.8387, 0.1733, 0.9997], ["C", 0.1715, 0.669, 0.0155], ["C", 0.3388, 0.0031, 0.0122], ["C", 0.172, 0.172, 0.0147], ["C", 0.3395, 0.5042, 0.0143], ["C", 0.5058, 0.8384, 0.015], ["C", 0.5042, 0.3379, 0.0141], ["C", 0.6742, 0.674, 0.0149], ["C", 0.8409, 0.0071, 0.014], ["C", 0.6692, 0.169, 0.0133], ["C", 0.8365, 0.5044, 0.0149], ["C", 0.0082, 0.841, 0.014], ["C", 0.0028, 0.3372, 0.0154], ["Si", 0.1675, 0.6673, 0.0588], ["Si", 0.3345, 0.0005, 0.0573], ["Si", 0.1674, 0.1671, 0.0583], ["Si", 0.3346, 0.5006, 0.0584], ["Si", 0.501, 0.8347, 0.0585], ["Si", 0.5004, 0.3339, 0.0581], ["Si", 0.6678, 0.6679, 0.0585], ["Si", 0.8349, 0.0014, 0.0581], ["Si", 0.6665, 0.1664, 0.0578], ["Si", 0.8334, 0.5006, 0.0586], ["Si", 0.0017, 0.8352, 0.0581], ["Si", 0.0, 0.3336, 0.0589], ["C", 0.1667, 0.5, 0.0729], ["C", 0.3333, 0.8333, 0.0729], ["C", 0.1667, 1.0, 0.0729], ["C", 0.3333, 0.3333, 0.0729], ["C", 0.5, 0.6667, 0.0729], ["C", 0.5, 0.1667, 0.0729], ["C", 0.6667, 0.5, 0.0729], ["C", 0.8333, 0.8333, 0.0729], ["C", 0.6667, 1.0, 0.0729], ["C", 0.8333, 0.3333, 0.0729], ["C", 0.0, 0.6667, 0.0729], ["C", 0.0, 0.1667, 0.0729], ["Si", 0.1667, 0.5, 0.1169], ["Si", 0.3333, 0.8333, 0.1169], ["Si", 0.1667, 1.0, 0.1169], ["Si", 0.3333, 0.3333, 0.1169], ["Si", 0.5, 0.6667, 0.1169], ["Si", 0.5, 0.1667, 0.1169], ["Si", 0.6667, 0.5, 0.1169], ["Si", 0.8333, 0.8333, 0.1169], ["Si", 0.6667, 1.0, 0.1169], ["Si", 0.8333, 0.3333, 0.1169], ["Si", 0.0, 0.6667, 0.1169], ["Si", 0.0, 0.1667, 0.1169], ["C", 0.1667, 0.6667, 0.1315], ["C", 0.3333, 0.0, 0.1315], ["C", 0.1667, 0.1667, 0.1315], ["C", 0.3333, 0.5, 0.1315], ["C", 0.5, 0.8333, 0.1315], ["C", 0.5, 0.3333, 0.1315], ["C", 0.6667, 0.6667, 0.1315], ["C", 0.8333, 0.0, 0.1315], ["C", 0.6667, 0.1667, 0.1315], ["C", 0.8333, 0.5, 0.1315], ["C", 0.0, 0.8333, 0.1315], ["C", 0.0, 0.3333, 0.1315], ["Si", 0.1667, 0.6667, 0.1753], ["Si", 0.3333, 0.0, 0.1753], ["Si", 0.1667, 0.1667, 0.1753], ["Si", 0.3333, 0.5, 0.1753], ["Si", 0.5, 0.8333, 0.1753], ["Si", 0.5, 0.3333, 0.1753], ["Si", 0.6667, 0.6667, 0.1753], ["Si", 0.8333, 0.0, 0.1753], ["Si", 0.6667, 0.1667, 0.1753], ["Si", 0.8333, 0.5, 0.1753], ["Si", 0.0, 0.8333, 0.1753], ["Si", 0.0, 0.3333, 0.1753], ["C", 1.0, 0.5, 0.1898], ["C", 0.1667, 0.8333, 0.1898], ["C", 0.0, 0.0, 0.1898], ["C", 0.1667, 0.3333, 0.1898], ["C", 0.3333, 0.6667, 0.1898], ["C", 0.3333, 0.1667, 0.1898], ["C", 0.5, 0.5, 0.1898], ["C", 0.6667, 0.8333, 0.1898], ["C", 0.5, 1.0, 0.1898], ["C", 0.6667, 0.3333, 0.1898], ["C", 0.8333, 0.6667, 0.1898], ["C", 0.8333, 0.1667, 0.1898], ["Si", 1.0, 0.5, 0.2337], ["Si", 0.1667, 0.8333, 0.2337], ["Si", 0.0, 0.0, 0.2337], ["Si", 0.1667, 0.3333, 0.2337], ["Si", 0.3333, 0.6667, 0.2337], ["Si", 0.3333, 0.1667, 0.2337], ["Si", 0.5, 0.5, 0.2337], ["Si", 0.6667, 0.8333, 0.2337], ["Si", 0.5, 1.0, 0.2337], ["Si", 0.6667, 0.3333, 0.2337], ["Si", 0.8333, 0.6667, 0.2337], ["Si", 0.8333, 0.1667, 0.2337], ["C", 0.1667, 0.6667, 0.2484], ["C", 0.3333, 0.0, 0.2484], ["C", 0.1667, 0.1667, 0.2484], ["C", 0.3333, 0.5, 0.2484], ["C", 0.5, 0.8333, 0.2484], ["C", 0.5, 0.3333, 0.2484], ["C", 0.6667, 0.6667, 0.2484], ["C", 0.8333, 0.0, 0.2484], ["C", 0.6667, 0.1667, 0.2484], ["C", 0.8333, 0.5, 0.2484], ["C", 0.0, 0.8333, 0.2484], ["C", 0.0, 0.3333, 0.2484], ["H", 0.1667, 0.6667, 0.2732], ["H", 0.3333, 0.0, 0.2732], ["H", 0.1667, 0.1667, 0.2732], ["H", 0.3333, 0.5, 0.2732], ["H", 0.5, 0.8333, 0.2732], ["H", 0.5, 0.3333, 0.2732], ["H", 0.6667, 0.6667, 0.2732], ["H", 0.8333, 0.0, 0.2732], ["H", 0.6667, 0.1667, 0.2732], ["H", 0.8333, 0.5, 0.2732], ["H", 0.0, 0.8333, 0.2732], ["H", 0.0, 0.3333, 0.2732], ["O", 0.1402, 0.8058, 0.9042], ["O", 0.5347, 0.5308, 0.9622], ["O", 0.0723, 0.3598, 0.7833], ["O", 0.6019, 0.9317, 0.8388], ["O", 0.5562, 0.2003, 0.7337], ["O", 0.6678, 0.9867, 0.7247], ["O", 0.3499, 0.6833, 0.9633], ["O", 0.2028, 0.5857, 0.7282], ["O", 0.5893, 0.465, 0.8473], ["Zr", 0.8412, 0.5124, 0.7027], ["O", 0.9949, 0.5212, 0.6741], ["O", 0.8931, 0.4297, 0.9098], ["O", 0.2378, 0.6426, 0.7952], ["O", 0.1762, 0.3542, 0.6738], ["Zr", 0.4115, 0.4146, 0.8803], ["Zr", 0.6841, 0.6871, 0.9346], ["Zr", 0.7132, 0.026, 0.9281], ["O", 0.9991, 0.4996, 0.9638], ["O", 0.1576, 0.3353, 0.9634], ["O", 0.7352, 0.8699, 0.9046], ["O", 0.1685, 0.8063, 0.9614], ["O", 0.8919, 0.1093, 0.8339], ["O", 0.6835, 0.8527, 0.9625], ["O", 0.7678, 0.1441, 0.7828], ["O", 0.8424, 0.1807, 0.9611], ["Zr", 0.4589, 0.33, 0.8117], ["O", 0.1129, 0.8058, 0.7817], ["O", 0.9827, 0.0234, 0.7788], ["Zr", 0.8024, 0.6115, 0.8251], ["O", 0.9114, 0.4994, 0.8038], ["O", 0.4884, 0.8744, 0.8975], ["O", 0.3416, 0.1737, 0.6745], ["O", 0.944, 0.1745, 0.7279], ["O", 0.0798, 0.0213, 0.8712], ["Ga", 0.136, 0.8865, 0.8659], ["O", 0.0654, 0.38, 0.8454], ["O", 0.8172, 0.7392, 0.7847], ["O", 0.8151, 0.6623, 0.6734], ["Zr", 0.7424, 0.191, 0.7388], ["Zr", 0.6064, 0.6077, 0.765], ["O", 0.9769, 0.7311, 0.8472], ["Zr", 0.0695, 0.5906, 0.7669], ["O", 0.5224, 0.6043, 0.9028], ["O", 0.402, 0.4665, 0.7894], ["O", 0.0192, 0.6985, 0.7285], ["O", 0.2811, 0.305, 0.8416], ["Ga", 0.2905, 0.9618, 0.772], ["O", 0.6477, 0.1503, 0.9035], ["O", 0.0233, 0.0268, 0.9601], ["O", 0.6839, 0.2402, 0.8398], ["Zr", 0.8715, 0.2948, 0.8182], ["O", 0.493, 0.5235, 0.6753], ["O", 0.9866, 0.0111, 0.6752], ["O", 0.379, 0.1367, 0.7911], ["O", 0.1719, 0.5864, 0.9163], ["Zr", 0.2613, 0.7856, 0.7003], ["O", 0.6002, 0.8004, 0.7799], ["Zr", 0.038, 0.3767, 0.9285], ["O", 0.6747, 0.8347, 0.6735], ["O", 0.3974, 0.5946, 0.8522], ["Zr", 0.9823, 0.6396, 0.9286], ["O", 0.3205, 0.6629, 0.6731], ["O", 0.7739, 0.5808, 0.9108], ["O", 0.4816, 0.2941, 0.8986], ["O", 0.6411, 0.4627, 0.7889], ["Zr", 0.25, 0.493, 0.8182], ["Ga", 0.8315, 0.0059, 0.6972], ["O", 0.6823, 0.3554, 0.6758], ["Zr", 0.7806, 0.9325, 0.8059], ["O", 0.8202, 0.8411, 0.7241], ["Ga", 0.6693, 0.6816, 0.6966], ["Zr", 0.382, 0.1981, 0.7181], ["Zr", 0.319, 0.7928, 0.9302], ["Zr", 0.9819, 0.8539, 0.75], ["O", 0.7321, 0.773, 0.838], ["O", 0.8557, 0.6861, 0.9627], ["O", 0.5114, 0.9837, 0.9587], ["Zr", 0.3056, 0.4992, 0.7038], ["O", 0.6713, 0.3413, 0.9618], ["O", 0.8114, 0.1508, 0.6757], ["O", 0.9236, 0.1785, 0.9042], ["O", 0.2078, 0.3008, 0.906], ["O", 0.8811, 0.413, 0.7392], ["Ga", 0.1832, 0.1881, 0.9428], ["Zr", 0.0911, 0.2178, 0.757], ["O", 0.3322, 0.9847, 0.8555], ["O", 0.2035, 0.0254, 0.7383], ["Zr", 0.5795, 0.7708, 0.8686], ["O", 0.4395, 0.9511, 0.6765], ["O", 0.1481, 0.8332, 0.6728], ["Zr", 0.0518, 0.1827, 0.8671], ["O", 0.4998, 0.6615, 0.7276], ["O", 0.2925, 0.326, 0.732], ["Ga", 0.5221, 0.8362, 0.7449], ["O", 0.3685, 0.8763, 0.7448], ["Zr", 0.673, 0.348, 0.9168], ["O", 0.6776, 0.5501, 0.7267], ["O", 0.3339, 0.1828, 0.9609], ["Zr", 0.5363, 0.0539, 0.8618]]}, "structure_after_r2scan": {"lattice_angstrom": [[9.228, 5.328, 0.0], [-9.228, 5.328, 0.0], [0.0, 0.0, 43.086]], "sites_fractional": [["Si", 0.9957, 0.4997, 0.6358], ["Si", 0.1586, 0.8321, 0.6351], ["Si", 0.9941, 0.9998, 0.6376], ["Si", 0.1612, 0.3312, 0.6357], ["Si", 0.3291, 0.6636, 0.6339], ["Si", 0.3303, 0.1655, 0.636], ["Si", 0.4946, 0.5002, 0.636], ["Si", 0.665, 0.8319, 0.6351], ["Si", 0.4868, 0.9902, 0.6386], ["Si", 0.6643, 0.3324, 0.6372], ["Si", 0.8278, 0.6638, 0.635], ["Si", 0.8243, 0.1613, 0.6381], ["C", 0.1633, 0.6663, 0.6211], ["C", 0.3278, 0.9982, 0.6217], ["C", 0.1632, 0.165, 0.6222], ["C", 0.3286, 0.4975, 0.6208], ["C", 0.4969, 0.8313, 0.6219], ["C", 0.4975, 0.3338, 0.6226], ["C", 0.6618, 0.6642, 0.621], ["C", 0.8294, 0.9995, 0.6213], ["C", 0.6572, 0.1613, 0.6237], ["C", 0.8294, 0.4981, 0.6209], ["C", 0.9937, 0.8325, 0.6217], ["C", 0.9933, 0.3302, 0.6226], ["Si", 0.1659, 0.6664, 0.5774], ["Si", 0.3328, 0.9998, 0.5778], ["Si", 0.1658, 0.166, 0.5781], ["Si", 0.3327, 0.4994, 0.5772], ["Si", 0.4999, 0.8337, 0.5777], ["Si", 0.4999, 0.3336, 0.5781], ["Si", 0.6658, 0.666, 0.5774], ["Si", 0.8329, 0.0002, 0.5779], ["Si", 0.6645, 0.1651, 0.5788], ["Si", 0.8325, 0.4994, 0.5775], ["Si", 0.9988, 0.8334, 0.5778], ["Si", 0.9983, 0.3323, 0.5782], ["C", 0.1667, 0.5, 0.5631], ["C", 0.3333, 0.8333, 0.5631], ["C", 0.1667, 1.0, 0.5631], ["C", 0.3333, 0.3333, 0.5631], ["C", 0.5, 0.6667, 0.5631], ["C", 0.5, 0.1667, 0.5631], ["C", 0.6667, 0.5, 0.5631], ["C", 0.8333, 0.8333, 0.5631], ["C", 0.6667, 1.0, 0.5631], ["C", 0.8333, 0.3333, 0.5631], ["C", 0.0, 0.6667, 0.5631], ["C", 0.0, 0.1667, 0.5631], ["Si", 0.1667, 0.5, 0.5192], ["Si", 0.3333, 0.8333, 0.5192], ["Si", 0.1667, 1.0, 0.5192], ["Si", 0.3333, 0.3333, 0.5192], ["Si", 0.5, 0.6667, 0.5192], ["Si", 0.5, 0.1667, 0.5192], ["Si", 0.6667, 0.5, 0.5192], ["Si", 0.8333, 0.8333, 0.5192], ["Si", 0.6667, 1.0, 0.5192], ["Si", 0.8333, 0.3333, 0.5192], ["Si", 0.0, 0.6667, 0.5192], ["Si", 0.0, 0.1667, 0.5192], ["C", 0.1667, 0.6667, 0.5045], ["C", 0.3333, 0.0, 0.5045], ["C", 0.1667, 0.1667, 0.5045], ["C", 0.3333, 0.5, 0.5045], ["C", 0.5, 0.8333, 0.5045], ["C", 0.5, 0.3333, 0.5045], ["C", 0.6667, 0.6667, 0.5045], ["C", 0.8333, 0.0, 0.5045], ["C", 0.6667, 0.1667, 0.5045], ["C", 0.8333, 0.5, 0.5045], ["C", 0.0, 0.8333, 0.5045], ["C", 0.0, 0.3333, 0.5045], ["Si", 0.1667, 0.6667, 0.4607], ["Si", 0.3333, 0.0, 0.4607], ["Si", 0.1667, 0.1667, 0.4607], ["Si", 0.3333, 0.5, 0.4607], ["Si", 0.5, 0.8333, 0.4607], ["Si", 0.5, 0.3333, 0.4607], ["Si", 0.6667, 0.6667, 0.4607], ["Si", 0.8333, 0.0, 0.4607], ["Si", 0.6667, 0.1667, 0.4607], ["Si", 0.8333, 0.5, 0.4607], ["Si", 0.0, 0.8333, 0.4607], ["Si", 0.0, 0.3333, 0.4607], ["C", 1.0, 0.5, 0.4462], ["C", 0.1667, 0.8333, 0.4462], ["C", 0.0, 0.0, 0.4462], ["C", 0.1667, 0.3333, 0.4462], ["C", 0.3333, 0.6667, 0.4462], ["C", 0.3333, 0.1667, 0.4462], ["C", 0.5, 0.5, 0.4462], ["C", 0.6667, 0.8333, 0.4462], ["C", 0.5, 1.0, 0.4462], ["C", 0.6667, 0.3333, 0.4462], ["C", 0.8333, 0.6667, 0.4462], ["C", 0.8333, 0.1667, 0.4462], ["Si", 1.0, 0.5, 0.4023], ["Si", 0.1667, 0.8333, 0.4023], ["Si", 0.0, 0.0, 0.4023], ["Si", 0.1667, 0.3333, 0.4023], ["Si", 0.3333, 0.6667, 0.4023], ["Si", 0.3333, 0.1667, 0.4023], ["Si", 0.5, 0.5, 0.4023], ["Si", 0.6667, 0.8333, 0.4023], ["Si", 0.5, 1.0, 0.4023], ["Si", 0.6667, 0.3333, 0.4023], ["Si", 0.8333, 0.6667, 0.4023], ["Si", 0.8333, 0.1667, 0.4023], ["C", 0.1667, 0.6667, 0.3876], ["C", 0.3333, 0.0, 0.3876], ["C", 0.1667, 0.1667, 0.3876], ["C", 0.3333, 0.5, 0.3876], ["C", 0.5, 0.8333, 0.3876], ["C", 0.5, 0.3333, 0.3876], ["C", 0.6667, 0.6667, 0.3876], ["C", 0.8333, 0.0, 0.3876], ["C", 0.6667, 0.1667, 0.3876], ["C", 0.8333, 0.5, 0.3876], ["C", 0.0, 0.8333, 0.3876], ["C", 0.0, 0.3333, 0.3876], ["H", 0.1667, 0.6667, 0.3628], ["H", 0.3333, 0.0, 0.3628], ["H", 0.1667, 0.1667, 0.3628], ["H", 0.3333, 0.5, 0.3628], ["H", 0.5, 0.8333, 0.3628], ["H", 0.5, 0.3333, 0.3628], ["H", 0.6667, 0.6667, 0.3628], ["H", 0.8333, 0.0, 0.3628], ["H", 0.6667, 0.1667, 0.3628], ["H", 0.8333, 0.5, 0.3628], ["H", 0.0, 0.8333, 0.3628], ["H", 0.0, 0.3333, 0.3628], ["Si", 0.0027, 0.5, 0.0017], ["Si", 0.1703, 0.8292, 0.9991], ["Si", 0.0073, 0.0048, 0.9984], ["Si", 0.1693, 0.3353, 0.0017], ["Si", 0.3391, 0.6677, 0.0008], ["Si", 0.3374, 0.1691, 0.9989], ["Si", 0.5075, 0.5035, 0.9998], ["Si", 0.672, 0.8369, 0.001], ["Si", 0.5048, 0.9968, 0.997], ["Si", 0.669, 0.3339, 0.9998], ["Si", 0.8414, 0.6708, 0.0009], ["Si", 0.8374, 0.1693, 0.9997], ["C", 0.1704, 0.6657, 0.0152], ["C", 0.3379, 0.9999, 0.012], ["C", 0.1712, 0.1689, 0.0147], ["C", 0.3384, 0.5008, 0.0143], ["C", 0.5047, 0.8348, 0.0148], ["C", 0.5034, 0.3346, 0.0141], ["C", 0.6733, 0.6704, 0.0148], ["C", 0.8395, 0.0035, 0.014], ["C", 0.6686, 0.1659, 0.0132], ["C", 0.8358, 0.5012, 0.0147], ["C", 0.0072, 0.8375, 0.0138], ["C", 0.0021, 0.3338, 0.0152], ["Si", 0.1673, 0.6666, 0.0586], ["Si", 0.3344, 0.9998, 0.0573], ["Si", 0.1673, 0.1666, 0.0583], ["Si", 0.3343, 0.5, 0.0584], ["Si", 0.5008, 0.834, 0.0584], ["Si", 0.5002, 0.3333, 0.0581], ["Si", 0.6678, 0.6673, 0.0585], ["Si", 0.8347, 0.0007, 0.0581], ["Si", 0.6663, 0.1657, 0.0577], ["Si", 0.8333, 0.5001, 0.0585], ["Si", 0.0016, 0.8345, 0.058], ["Si", 0.9999, 0.333, 0.0588], ["C", 0.1667, 0.5, 0.0729], ["C", 0.3333, 0.8333, 0.0729], ["C", 0.1667, 1.0, 0.0729], ["C", 0.3333, 0.3333, 0.0729], ["C", 0.5, 0.6667, 0.0729], ["C", 0.5, 0.1667, 0.0729], ["C", 0.6667, 0.5, 0.0729], ["C", 0.8333, 0.8333, 0.0729], ["C", 0.6667, 1.0, 0.0729], ["C", 0.8333, 0.3333, 0.0729], ["C", 0.0, 0.6667, 0.0729], ["C", 0.0, 0.1667, 0.0729], ["Si", 0.1667, 0.5, 0.1169], ["Si", 0.3333, 0.8333, 0.1169], ["Si", 0.1667, 1.0, 0.1169], ["Si", 0.3333, 0.3333, 0.1169], ["Si", 0.5, 0.6667, 0.1169], ["Si", 0.5, 0.1667, 0.1169], ["Si", 0.6667, 0.5, 0.1169], ["Si", 0.8333, 0.8333, 0.1169], ["Si", 0.6667, 1.0, 0.1169], ["Si", 0.8333, 0.3333, 0.1169], ["Si", 0.0, 0.6667, 0.1169], ["Si", 0.0, 0.1667, 0.1169], ["C", 0.1667, 0.6667, 0.1315], ["C", 0.3333, 0.0, 0.1315], ["C", 0.1667, 0.1667, 0.1315], ["C", 0.3333, 0.5, 0.1315], ["C", 0.5, 0.8333, 0.1315], ["C", 0.5, 0.3333, 0.1315], ["C", 0.6667, 0.6667, 0.1315], ["C", 0.8333, 0.0, 0.1315], ["C", 0.6667, 0.1667, 0.1315], ["C", 0.8333, 0.5, 0.1315], ["C", 0.0, 0.8333, 0.1315], ["C", 0.0, 0.3333, 0.1315], ["Si", 0.1667, 0.6667, 0.1753], ["Si", 0.3333, 0.0, 0.1753], ["Si", 0.1667, 0.1667, 0.1753], ["Si", 0.3333, 0.5, 0.1753], ["Si", 0.5, 0.8333, 0.1753], ["Si", 0.5, 0.3333, 0.1753], ["Si", 0.6667, 0.6667, 0.1753], ["Si", 0.8333, 0.0, 0.1753], ["Si", 0.6667, 0.1667, 0.1753], ["Si", 0.8333, 0.5, 0.1753], ["Si", 0.0, 0.8333, 0.1753], ["Si", 0.0, 0.3333, 0.1753], ["C", 1.0, 0.5, 0.1898], ["C", 0.1667, 0.8333, 0.1898], ["C", 0.0, 0.0, 0.1898], ["C", 0.1667, 0.3333, 0.1898], ["C", 0.3333, 0.6667, 0.1898], ["C", 0.3333, 0.1667, 0.1898], ["C", 0.5, 0.5, 0.1898], ["C", 0.6667, 0.8333, 0.1898], ["C", 0.5, 1.0, 0.1898], ["C", 0.6667, 0.3333, 0.1898], ["C", 0.8333, 0.6667, 0.1898], ["C", 0.8333, 0.1667, 0.1898], ["Si", 1.0, 0.5, 0.2337], ["Si", 0.1667, 0.8333, 0.2337], ["Si", 0.0, 0.0, 0.2337], ["Si", 0.1667, 0.3333, 0.2337], ["Si", 0.3333, 0.6667, 0.2337], ["Si", 0.3333, 0.1667, 0.2337], ["Si", 0.5, 0.5, 0.2337], ["Si", 0.6667, 0.8333, 0.2337], ["Si", 0.5, 1.0, 0.2337], ["Si", 0.6667, 0.3333, 0.2337], ["Si", 0.8333, 0.6667, 0.2337], ["Si", 0.8333, 0.1667, 0.2337], ["C", 0.1667, 0.6667, 0.2484], ["C", 0.3333, 0.0, 0.2484], ["C", 0.1667, 0.1667, 0.2484], ["C", 0.3333, 0.5, 0.2484], ["C", 0.5, 0.8333, 0.2484], ["C", 0.5, 0.3333, 0.2484], ["C", 0.6667, 0.6667, 0.2484], ["C", 0.8333, 0.0, 0.2484], ["C", 0.6667, 0.1667, 0.2484], ["C", 0.8333, 0.5, 0.2484], ["C", 0.0, 0.8333, 0.2484], ["C", 0.0, 0.3333, 0.2484], ["H", 0.1667, 0.6667, 0.2732], ["H", 0.3333, 0.0, 0.2732], ["H", 0.1667, 0.1667, 0.2732], ["H", 0.3333, 0.5, 0.2732], ["H", 0.5, 0.8333, 0.2732], ["H", 0.5, 0.3333, 0.2732], ["H", 0.6667, 0.6667, 0.2732], ["H", 0.8333, 0.0, 0.2732], ["H", 0.6667, 0.1667, 0.2732], ["H", 0.8333, 0.5, 0.2732], ["H", 0.0, 0.8333, 0.2732], ["H", 0.0, 0.3333, 0.2732], ["O", 0.136, 0.7939, 0.9038], ["O", 0.5301, 0.5231, 0.9623], ["O", 0.0709, 0.3424, 0.7833], ["O", 0.6017, 0.9173, 0.8391], ["O", 0.5548, 0.1891, 0.7332], ["O", 0.6667, 0.9738, 0.7246], ["O", 0.3478, 0.6759, 0.9631], ["O", 0.2021, 0.5781, 0.7278], ["O", 0.586, 0.4486, 0.8468], ["Zr", 0.8379, 0.4994, 0.7022], ["O", 0.9915, 0.5128, 0.6736], ["O", 0.8881, 0.4148, 0.9098], ["O", 0.235, 0.6257, 0.7947], ["O", 0.1744, 0.3477, 0.6735], ["Zr", 0.4089, 0.3987, 0.8801], ["Zr", 0.6814, 0.6756, 0.935], ["Zr", 0.7143, 0.0158, 0.9285], ["O", 0.9955, 0.4915, 0.9636], ["O", 0.1568, 0.3294, 0.9631], ["O", 0.7312, 0.8564, 0.9046], ["O", 0.167, 0.8011, 0.9611], ["O", 0.8898, 0.0944, 0.8337], ["O", 0.6824, 0.8446, 0.9625], ["O", 0.7631, 0.1322, 0.7826], ["O", 0.8414, 0.1742, 0.9609], ["Zr", 0.4554, 0.3134, 0.8114], ["O", 0.1133, 0.7902, 0.781], ["O", 0.9794, 0.0068, 0.7789], ["Zr", 0.798, 0.5918, 0.8249], ["O", 0.9072, 0.4812, 0.8031], ["O", 0.4828, 0.8587, 0.897], ["O", 0.3406, 0.1685, 0.6742], ["O", 0.943, 0.159, 0.7279], ["O", 0.0738, 0.0022, 0.8684], ["Ga", 0.1323, 0.8679, 0.8648], ["O", 0.0632, 0.3642, 0.8453], ["O", 0.8149, 0.7209, 0.7848], ["O", 0.8125, 0.6524, 0.6733], ["Zr", 0.7384, 0.1778, 0.7388], ["Zr", 0.6034, 0.591, 0.7645], ["O", 0.9737, 0.7099, 0.8469], ["Zr", 0.0667, 0.5746, 0.7661], ["O", 0.5233, 0.5882, 0.9022], ["O", 0.3988, 0.4503, 0.7891], ["O", 0.005, 0.6786, 0.7295], ["O", 0.2775, 0.2889, 0.8414], ["Ga", 0.2894, 0.9475, 0.7717], ["O", 0.645, 0.1356, 0.9034], ["O", 0.0207, 0.0212, 0.9602], ["O", 0.6806, 0.2236, 0.8398], ["Zr", 0.8678, 0.2783, 0.8182], ["O", 0.4906, 0.5178, 0.6748], ["O", 0.9858, 0.0039, 0.675], ["O", 0.3758, 0.1218, 0.7906], ["O", 0.1663, 0.5754, 0.9166], ["Zr", 0.2724, 0.7859, 0.6996], ["O", 0.6022, 0.7871, 0.78], ["Zr", 0.0338, 0.3651, 0.9286], ["O", 0.6753, 0.8275, 0.6734], ["O", 0.3949, 0.5783, 0.8521], ["Zr", 0.9785, 0.6281, 0.9285], ["O", 0.3223, 0.6574, 0.673], ["O", 0.7702, 0.5664, 0.9108], ["O", 0.4789, 0.276, 0.8972], ["O", 0.6372, 0.4451, 0.7883], ["Zr", 0.2472, 0.4774, 0.8181], ["Ga", 0.8307, 0.9973, 0.6968], ["O", 0.6787, 0.3461, 0.6753], ["Zr", 0.7801, 0.9151, 0.8068], ["O", 0.8182, 0.8256, 0.724], ["Ga", 0.6669, 0.6717, 0.6963], ["Zr", 0.3801, 0.187, 0.7177], ["Zr", 0.3155, 0.7841, 0.9304], ["Zr", 0.9786, 0.8381, 0.7501], ["O", 0.7288, 0.7555, 0.8383], ["O", 0.8535, 0.679, 0.9624], ["O", 0.5104, 0.9781, 0.9585], ["Zr", 0.3032, 0.4889, 0.7037], ["O", 0.6682, 0.3335, 0.9619], ["O", 0.81, 0.1429, 0.6756], ["O", 0.9221, 0.1645, 0.9042], ["O", 0.206, 0.2845, 0.9056], ["O", 0.88, 0.3968, 0.7379], ["Ga", 0.1813, 0.1805, 0.9433], ["Zr", 0.0895, 0.2017, 0.757], ["O", 0.3279, 0.9644, 0.8541], ["O", 0.2033, 0.0103, 0.7377], ["Zr", 0.5759, 0.7549, 0.8688], ["O", 0.4428, 0.9487, 0.676], ["O", 0.1502, 0.8256, 0.6733], ["Zr", 0.0502, 0.1671, 0.8668], ["O", 0.4988, 0.652, 0.7274], ["O", 0.2893, 0.3133, 0.7315], ["Ga", 0.5236, 0.8245, 0.7457], ["O", 0.3727, 0.8679, 0.7447], ["Zr", 0.6685, 0.3332, 0.917], ["O", 0.6661, 0.5318, 0.726], ["O", 0.3332, 0.1781, 0.9609], ["Zr", 0.5322, 0.037, 0.862]]}, "definitions": "The barrier for holes is the channel's valence edge less the insulator's, and that for electrons is the insulator's conduction edge less the channel's. By our own rule, the glass's valence edge passes over one filled level for every 20 anions, which in oxides usually puts it 0.2 to 0.7 eV under the highest, and with nitrogen can put it further. Its conduction edge passes over up to as many empty levels that are spread over fewer than ten atoms.", "run_times": ["r²SCAN and HSE06 on the channel's crystal (8 atoms): 8 s on 16 vCPUs (Intel Xeon).", "melt, quench and vibrations of the glass with PET-MAD, 6 runs (116 atoms): 1,118 to 2,377 s each on 4 vCPUs (AMD EPYC, Intel Xeon).", "r²SCAN relaxation of the glass in the DFT code, 6 runs (116 atoms): 289 to 874 s each on 16 vCPUs (AMD EPYC, Intel Xeon).", "levels of the glass in the DFT code, once with HSE06 and twice with dielectric-dependent PBE0, 6 runs (116 atoms): 383 to 644 s each on 16 vCPUs (AMD EPYC, Intel Xeon).", "melt and quench of the insulator on the channel with PET-MAD, 10 runs (267 atoms): 562 to 1,664 s each on 16 vCPUs (AMD EPYC, Intel Xeon).", "r²SCAN relaxation of the stack in the DFT code, 10 runs (363 atoms): 187 to 596 s each on 16 vCPUs (AMD EPYC, Intel Xeon)."]}